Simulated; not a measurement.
{"formula": "Cu3TiF8", "space_group": "C222", "property": "band gap", "method": {"name": "HSE06, without phonons or spin–orbit coupling", "program": "dft", "known_error": "In our tests HSE06 and r²SCAN disagreed on which magnets are half-metals, as on Co₂MnSi and Co₂FeSi, and we have no test of one spin's gap against measurement."}, "notes": ["HSE06 exaggerates a metal's splitting of the spins, and can make a half-metal of one that really has no such gap, or no moments.", "The calculation keeps the crystal's symmetry, so it could miss a gap that needs orbitals or charges to order, or atoms to pair.", "The remaining notes are on the crystal's structure and ground state.", "r²SCAN+U can choose the wrong magnetic order, or give one to a crystal that really has none."], "caution": "The crystal's structure or ground state is in some doubt; see the notes after the results.", "values": {"band_gap_eV": 0.0, "gap_of_one_spin_eV": 2.7, "sizes_of_the_largest_moments_within_atomic_spheres_μB": {"Cu": 0.49}}, "structure": {"cell": {"a": 5.281, "b": 9.933, "c": 6.311}, "sites": [["Cu", "2a", 0, 0, 0], ["Cu", "4k", 0.25, 0.25, 0.7705], ["Ti", "2d", 0, 0, 0.5], ["F", "4g", 0, 0.195, 0], ["F", "4h", 0, 0.1937, 0.5], ["F", "8l", 0.2429, 0.0192, 0.7136]], "relaxed_in": "r²SCAN+U (U = 1.4 eV on Ti)", "starting_structure": "a calculated one from the Alexandria database"}, "ground_state": {"method": "r²SCAN+U", "program": "dft", "energy_above_hull_meV_per_atom": 148, "band_gap_eV": 0.0, "magnetic_order": "ferromagnetic"}, "notes_on_the_results": {"notes": ["It is a half-metal in HSE06: the majority spin has a gap of 2.70 eV, with the Fermi level about 1.4 eV above the gap's lower edge.", "In r²SCAN+U it is a half-metal too.", "The remaining notes are on the crystal's structure and ground state.", "The crystal comes out as a metal with its U, which suits insulators: a U favours moments, and an order of charges or orbitals that would open a gap can be missed."]}, "run_times": {"this_property": ["HSE06 single point with band energies, 2 runs (12 atoms, 90 k-points, bands at 11 k-points, spin-polarised): 74 to 76 s each on 16 vCPUs (AMD EPYC).", "PBEsol+U single point, 2 runs (12 atoms, 3×3×3 k-mesh, spin-polarised): 7 to 8 s each on 4 vCPUs (AMD EPYC).", "PBEsol+U search for the lowest filling of the orbitals (12 atoms, 3×3×3 k-mesh, spin-polarised, light settings): 13 s on 4 vCPUs (AMD EPYC).", "Together these used 42 vCPU-minutes."]}}